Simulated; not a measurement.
{"formula": "Ca2Rh2GeSi", "space_group": "P4mm", "property": "optical response and colour of a metal", "method": {"name": "r²SCAN", "program": "dft", "known_error": "In our tests on 21 metals, its reflectance near 633 nm missed the measured one by 4 percentage points in the median, but by 19 to 28 in copper, TiN and AuAl₂, and in an earlier test by 38 in VN."}, "notes": ["The spectrum is that of independent particles, without local fields or spin–orbit coupling. The free electrons' damping isn't calculated, but taken as 0.1 eV. The transitions between bands are smeared by 0.1 eV, and their lifetimes, which would smooth peaks and dips, are left out.", "A reflectance is a flat surface's at normal incidence, and the colour is that of its mirror reflection in daylight. They and ε are means over polarisations. The film is free-standing and has that mean ε, and the sunlight is AM1.5G. The sphere is far smaller than the wavelength, and a value for a range is a mean over photon energy. The dip is the lowest clear local minimum from 390 to 750 nm, and its place is only rough.", "The lowest plasmon is taken as the first energy at which ε₁ rises through zero with an ε₂ under 2, or under 5 if that zero is sharp. The strongest peak of energy loss can lie far higher. Over 8 eV ε₁ often grazes zero, so the plasmon can be many eV wide, and another zero could have counted. Its energy hasn't been tested against measurement."], "values": {"unscreened_plasma_energy_of_free_electrons_eV": 3.73, "least_unscreened_plasma_energy_over_polarisations_eV": 3.58, "polarisation_of_plasmon_and_onset": "none, as they are those of the mean ε", "lowest_plasmon_eV": 14.21, "interband_onset_eV": null, "reflectance_percent": {"450 nm": 37, "550 nm": 51, "633 nm": 48, "650 nm": 48}, "permittivity_at_633_nm": {"ε1": 3.0, "ε2": 14}, "dip_in_reflectance": {"wavelength_nm": 430, "reflectance_percent": 36}, "interband_ε2": {"0.5 eV": 16, "0.75 eV": 16, "1 eV": 22, "1.25 eV": 23, "1.5 eV": 17, "2 eV": 14, "3 eV": 9.7, "5 eV": 6.3}, "colour_CIELAB": {"L*": 76, "a*": -9, "b*": 12, "C*": 14}, "sunlight_absorbed_by_an_opaque_piece_percent": 50, "daylight_through_a_10_nm_film_percent": 29, "width_of_hyperbolic_range_eV": 0.0, "absorption_of_a_small_sphere_in_water_um2_per_um3": {"400 to 700 nm": 21, "700 to 1350 nm": 6.9}, "mean_interband_ε2_from_800_to_2500_nm": 19}, "structure": {"cell": {"a": 4.146, "c": 6.937}, "sites": [["Ca", "1a", 0, 0, 0], ["Ca", "1b", 0.5, 0.5, 0.3456], ["Rh", "2c", 0.5, 0, 0.6788], ["Ge", "1a", 0, 0, 0.4734], ["Si", "1b", 0.5, 0.5, 0.8546]], "relaxed_in": "r²SCAN", "starting_structure": "a calculated one from the Open Quantum Materials Database"}, "ground_state": {"method": "r²SCAN", "program": "dft", "energy_above_hull_meV_per_atom": 48, "magnetic_order": "none"}, "notes_on_the_results": {"notes": ["The free electrons' plasma energy is 3.73 eV (3.8 across c and 3.6 along c). The mean ε₁ first rises through zero at 0.77 eV, but with an ε₂ of 20 that is too damped to count as a plasmon. The lowest zero that is sharp, or has little loss, is the plasmon at 14.21 eV.", "Up to 8 eV, the mean ε₂ of the transitions between bands has local peaks of 26 at 1.1 eV and 17 at 2.2 eV. It is already over 1 at 0.3 eV, the lowest energy that is looked at, so no onset is given. A clear window, in which it stays under 1 just above the plasmon, is looked for only where the plasmon lies under 5 eV.", "At 633 nm, by axis, ε is 6.3 + 16i across c and −3.7 + 9.6i along c. Depending on the polarisation, it reflects 46% across c and 51% along c, a contrast of 6 points by the unrounded values.", "Between 0.5 and 5 eV, a small sphere of it in water absorbs with its most prominent peak at 4.40 eV, where its cross-section for each volume is 70 μm² per μm³ and ε is −1.4 + 4.3i for the polarisation that absorbs most. The sphere's plasmon needs ε₁ near −3.5 and a small ε₂.", "From 5.24 eV to 7.36 eV, ε₁ is negative for one polarisation and positive for another, and that is the widest of several such stretches. But to count as hyperbolic it has to be larger in size than ε₂ in both, and no such range is 0.05 eV wide. Within that stretch it comes nearest at 5.76 eV, where ε is 1.3 + 3.9i across c and −2.0 + 6.1i along c."]}, "run_times": {"this_property": ["r²SCAN single point with independent-particle optics (6 atoms, 512 k-points, 92 bands, k·p interpolation between the k-points): 70 s on 4 vCPUs (AMD EPYC)."]}}